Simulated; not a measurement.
{"formula": "SrGe(PO4)2", "space_group": "C2/m", "property": "Seebeck coefficient against doping and temperature", "of": {"carriers": "electrons"}, "method": {"name": "Boltzmann equation at a constant relaxation time, on r²SCAN's bands with spin–orbit coupling", "program": "The DFT code and BoltzTraP2 26.3.1"}, "notes": ["BoltzTraP2 interpolated the bands from 309 k-points that symmetry leaves distinct, and misses further points near the edges by about 1 meV.", "Each mass is that of one parabolic band with as many electrons and the same conductivity or Seebeck coefficient.", "The values without an axis are for grains of all orientations side by side. In so low a symmetry the axes are the conductivity's principal ones, which are found anew at each doping and temperature.", "While one sign of carrier conducts, the coefficient depends on how the relaxation time changes with energy, and not on its length. The second set of values has scattering in proportion to the density of states, which in doped crystals missed measurements by more, nearly always falling short, and sometimes had the wrong sign.", "Doping only moves the Fermi level in the static crystal's bands, which is crude at 10²¹ per cm³. Phonon drag and polarons are left out, and whether the crystal can be so doped or so heated isn't calculated.", "The remaining notes are on the crystal's structure and ground state.", "A measured crystal that otherwise matches it is reported with a distortion to a lower symmetry, which the calculated one lacks.", "The gap in r²SCAN is typically 20 to 30% too narrow, by our tests."], "caution": "Some of these results are doubtful; see the notes after them.", "structure": {"cell": {"a": 7.851, "b": 5.091, "c": 7.35, "beta": 94.3}, "sites": [["Sr", "2a", 0, 0, 0], ["Ge", "2c", 0, 0, 0.5], ["P", "4i", 0.368, 0, 0.7067], ["O", "4i", 0.2318, 0, 0.5476], ["O", "4i", 0.3088, 0, 0.8971], ["O", "8j", 0.0183, 0.252, 0.3131]], "relaxed_in": "r²SCAN", "starting_structure": "a calculated one from the Materials Project"}, "values": {"net_doping_per_cm3": [1e+18, 1e+19, 1e+20, 1e+21], "seebeck_coefficient_microvolt_per_K": {"300 K": [-440, -248, -96, -54], "600 K": [-558, -362, -191, -95], "900 K": [-646, -449, -264, -126]}, "seebeck_coefficient_with_scattering_by_density_of_states_microvolt_per_K": {"300 K": [-384, -195, -44, 12], "600 K": [-473, -277, -96, -9], "900 K": [-539, -341, -154, -42]}, "seebeck_coefficient_by_axis_microvolt_per_K": {"best conducting": {"300 K": [-444, -252, -102, -72], "600 K": [-577, -382, -214, -121], "900 K": [-678, -481, -297, -152]}, "second": {"300 K": [-438, -245, -90, -20], "600 K": [-540, -344, -166, -38], "900 K": [-604, -407, -218, -56]}, "third": {"300 K": [-436, -243, -88, -16], "600 K": [-536, -340, -162, -33], "900 K": [-600, -402, -213, -51]}}, "conductivity_over_relaxation_time_1e18_per_ohm_m_s": {"300 K": [0.043, 0.42, 3.9, 24], "600 K": [0.037, 0.36, 3.4, 22], "900 K": [0.03, 0.29, 2.8, 21]}, "conductivity_over_relaxation_time_by_axis_1e18_per_ohm_m_s": {"best conducting": {"300 K": [0.06, 0.6, 5.8, 47], "600 K": [0.056, 0.56, 5.4, 46], "900 K": [0.051, 0.51, 5.0, 45]}, "second": {"300 K": [0.036, 0.36, 3.2, 14], "600 K": [0.029, 0.29, 2.5, 11], "900 K": [0.021, 0.2, 1.8, 9.3]}, "third": {"300 K": [0.031, 0.31, 2.7, 11], "600 K": [0.025, 0.24, 2.1, 8.9], "900 K": [0.017, 0.17, 1.5, 7.2]}}, "fermi_level_above_the_conduction_band_bottom_eV": {"300 K": [-0.07, 0.0, 0.11, 0.3], "600 K": [-0.2, -0.08, 0.07, 0.28], "900 K": [-0.37, -0.19, 0.0, 0.25]}, "conductivity_mass_in_electron_masses": {"300 K": [0.66, 0.67, 0.73, 1.2], "600 K": [0.77, 0.77, 0.84, 1.3], "900 K": [0.95, 0.96, 1.0, 1.4]}, "seebeck_mass_in_electron_masses": {"300 K": [0.66, 0.67, 0.74, 1.8], "600 K": [0.82, 0.84, 0.96, 1.7], "900 K": [1.1, 1.1, 1.2, 1.6]}, "highest_power_factor_over_relaxation_time_1e10_W_per_m_K2_s": {"300 K": 6.9, "600 K": 20, "900 K": 33}, "doping_at_that_power_factor_per_cm3": {"300 K": 1e+21, "600 K": 9e+20, "900 K": 9e+20}, "seebeck_coefficient_at_that_power_factor_microvolt_per_K": {"300 K": -54, "600 K": -98, "900 K": -134}, "with_a_coefficient_of_at_least_100_microvolt_per_K": {"highest_power_factor_over_relaxation_time_1e10_W_per_m_K2_s": {"300 K": 3.5, "600 K": 20}, "doping_at_that_power_factor_per_cm3": {"300 K": 9e+19, "600 K": 9e+20}, "seebeck_coefficient_at_that_power_factor_microvolt_per_K": {"300 K": -101, "600 K": -101}}, "gap_of_these_bands_eV": 5.27}, "ground_state": {"method": "r²SCAN", "program": "dft", "energy_above_hull_meV_per_atom": 0, "magnetic_order": "none"}, "notes_on_the_results": {"notes": ["The bands have a gap of 5.27 eV, against a gap of 5.26 eV without spin–orbit coupling.", "Within 0.3 eV of their bottom, the conduction bands have minima at Γ (one valley) and at the zone-boundary point k = (1, 0, 0) (one valley, 0.18 eV higher). Here k is in the reciprocal axes of the conventional cell. Valleys with a barrier of under 15 meV between them count as one.", "The highest power factor is sought among the dopings of 10¹⁷ to 10²¹ per cm³ that give the coefficient the carriers' own sign, and leave the Fermi level within 0.5 eV of the gap. At 300 K it is still rising at one of those limits. At 300 and 600 K its coefficient is under 100 μV/K in size, so the carriers' own conduction of heat would leave a poor thermoelectric."], "on_the_method": {"known_error": "In our only tests with gaps over 1 eV in r²SCAN, on three oxides and TiCoSb, whose gaps reach 2.2 eV, it fell short of all 14 measured coefficients, typically by a third."}}, "run_times": {"this_property": ["r²SCAN+SOC single point with band energies, 3 runs (12 atoms, 64 k-points): from 11 s (bands at 46 k-points) to 31 s (bands at 217 k-points) on 16 vCPUs (AMD EPYC), summing to 60 s.", "BoltzTraP2, band interpolation and Boltzmann transport (12 atoms, 7 bands, 309 irreducible k-points): 8 s on 4 vCPUs (AMD EPYC).", "BoltzTraP2, band interpolation and search for valleys (12 atoms, 7 bands, 309 irreducible k-points): 3 s on 4 vCPUs (AMD EPYC).", "Together these used 17 vCPU-minutes."]}}